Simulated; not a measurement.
{"step": "Ga–H → bare Ga + H on a nearby anion", "site": "a dangling bond on Ga, backed by three As", "place": "1.2 Å into the In₀.₅Ga₀.₅As from interface 1, the upper (110) face of In₀.₅Ga₀.₅As under Al₂O₃", "stack": "Al₂O₃ on In₀.₅Ga₀.₅As(110)", "series": ["the step X–H → bare X + H on a nearby anion (X is the site's own atom), at the dangling bonds in a stack of Al₂O₃ on In₀.₅Ga₀.₅As(110)"], "model": "The clean cell has 262 atoms and is 11.8 × 12.5 Å in the plane. It repeats 18 Å of In₀.₅Ga₀.₅As and 12 Å of amorphous Al₂O₃, with no vacuum. The cell is a periodic stack of 18 Å of In₀.₅Ga₀.₅As(110), at its own r²SCAN lattice in the plane, and 12 Å of amorphous Al₂O₃, of about 3.2 g/cm³. The alloy is ordered, with In and Ga in alternate (110) planes, and Ga in the outer ones. The channel's two faces have 8 Ga–O, 4 As–Al, 2 Ga–H and 2 As–H bonds. The film has just enough oxygen to close every shell. The learned potentials NEP89 and PET-MAD melted the film and cooled it over about 110 ps, with restraints that kept the faces' chosen bonds, the layers and a small dipole, and kept it from crystallising. It was chosen from several such quenches for a clean gap and a weak field in the channel, in r²SCAN. r²SCAN made and undid 12 defects in it, to let it settle, and relaxed its atoms and its period. A real interface has many local structures, and this is only one model. Its faces' As was allowed to bond to the film's metal but not to O, which sets a large dipole. Six As and two Ga atoms there are threefold. In HSE06 the film's bands, and probably its defects' levels with them, lie 1.5 eV lower against the channel than on a cation-terminated (001) face, and the barrier for electrons is 1.2 eV in place of 2.8. Measured barriers are nearer the latter.", "method": "Plane-wave PAW DFT in our DFT code, with waves that fade out about a cutoff of 510 eV and end at 561, the one k-point (¼, ¼, ¼) and 0.01 eV of Gaussian smearing. A model of springs sketched routes for this step, with its possible partners and the sides from which they meet. PET-MAD and another learned potential followed those, and proposed 4 routes. The meta-GGA r²SCAN took a single point at each one's top, and relaxed the ends of the lowest 3, with all atoms free in a fixed lattice. It ran a climbing-image nudged elastic band of five inner images on 1 of them. The screened hybrid HSE06 then relaxed that route's ends and band again. The values in the double range-separated hybrid HISS are single points on HSE06's structures. The values in the GGA RPBE are single points on r²SCAN's structures. The periodic images of each stage's fitted dipole are removed by this study's own model of layered dielectrics. Every functional's start, top and end were solved with a search for lower electronic states. This is one step at one site of one model, and another mechanism can be lower. The energies have no vibrations, tunnelling or temperature.", "known_errors": "Against 10 measured activation energies of H₂'s reaction with dangling bonds and of the H's loss, with zero-point terms, HSE06 was 0.35 eV off on average (16% of their size). That missed our marks, but beat predicting no change between like cases. The others' mean misses were: HISS 0.36 eV (17%), r²SCAN 0.39 eV (18%). At the Si and Ge of a channel, its barriers counted from H₂ in the gas were on average 0.33 eV too low (21%), and its energies to free an H atom 0.48 eV too high (18%). Some of the measured barriers count from H₂ dissolved in the oxide, which could move that first error by 0.1 eV (6%) either way. Those are all in Si, SiGe, SiC or SiO₂, and no other material's, passivant's or step's energy was checked. In 162 cases drawn at random, a wider search from another seed found a top over 0.1 eV lower in r²SCAN for 11, by up to 1.05 eV (65% of its barrier). In 124 cases, VASP's r²SCAN barrier on the same structures differed by 0.01 eV on average (0.9%).", "conventions": "The reaction energy is the end's less the start's. Each is this route's own local minimum, with the reactants or the products side by side, and their lowest form can lie well under it. Atoms keep their numbers in the clean stack, but for added ones and the site's own H, which follow those, and z runs across the layers. Each near atom is given in one periodic image, so a bond may cross the cell's edge. An IAO charge is an atom's charge in our DFT code's intrinsic atomic orbitals.", "bonds_in_HSE06": {"broken": ["Ga98–O109", "Ga100–H263"], "formed": ["O109–H263"]}, "barrier_eV": {"HSE06": 2.51, "HISS": 2.83, "r²SCAN": 2.49, "RPBE": 2.16}, "reverse_barrier_eV": {"HSE06": 0.93, "HISS": 1.04, "r²SCAN": 0.8, "RPBE": 0.73}, "reaction_energy_eV": {"HSE06": 1.59, "HISS": 1.78, "r²SCAN": 1.69, "RPBE": 1.43}, "agreement_of_the_functionals": {"spread_of_the_barrier": "0.67 eV, or 27% of HSE06's barrier", "all_give_the_reaction_energy_one_sign": true}, "paths": {"HSE06": {"distance_along_it_angstrom": [0.0, 1.16, 2.48, 3.77, 5.03, 6.12, 7.34], "uncorrected_energy_eV": [0.0, 0.06, 0.58, 2.51, 1.71, 1.65, 1.59], "lengths_angstrom": {"Ga98–O109": [2.05, 2.08, 2.86, 3.12, 3.11, 3.06, 2.95], "Ga100–H263": [1.59, 1.59, 1.59, 2.05, 3.21, 3.72, 4.06], "O109–H263": [3.65, 3.41, 2.65, 1.3, 0.97, 0.96, 0.96]}}, "r²SCAN": {"distance_along_it_angstrom": [0.0, 1.17, 2.44, 3.77, 4.83, 6.22, 7.31], "uncorrected_energy_eV": [0.0, 0.06, 0.56, 2.49, 1.8, 1.72, 1.69], "lengths_angstrom": {"Ga98–O109": [2.06, 2.08, 2.85, 3.11, 3.12, 3.02, 2.95], "Ga100–H263": [1.58, 1.59, 1.59, 2.06, 3.09, 3.67, 4.02], "O109–H263": [3.62, 3.38, 2.68, 1.3, 0.97, 0.97, 0.97]}}}, "hydrogen's_vibrations_in_r²SCAN": {"moving_atoms_with_all_others_held": ["H263"], "harmonic_modes_per_cm": {"start": [536, 643, 1818], "top": ["1443i", 950, 1139], "end": [478, 929, 3602]}, "zero_point_energy_to_add_eV": {"barrier": {"H": -0.056, "D": -0.04}, "reverse_barrier": {"H": -0.181, "D": -0.128}, "reaction_energy": {"H": 0.125, "D": 0.088}}}, "rates": {"about": "Estimates as (kT/h) exp(−barrier/kT), with any zero-point term above, and with no entropy or tunnelling. They are for atoms that already lie as at that end, so the supply of a reactant isn't in them. A barrier under 0.15 eV has none, nor has a path with no top between its ends, or an end that is held or that lies over a dip. The isotope ratio is from the harmonic partition functions of the modes above. An error of 0.1 eV is a factor of 18 at 125 °C, and of 6 at 400 °C.", "forward at 125 °C": {"log10_per_second": {"HSE06": -18.1, "HISS": -22.2, "r²SCAN": -17.9, "RPBE": -13.7}, "spread_in_decades": 8.5, "rate_over_that_with_D_for_every_moving_H": 1.9}, "forward at 400 °C": {"log10_per_second": {"HSE06": -5.2, "HISS": -7.6, "r²SCAN": -5.1, "RPBE": -2.6}, "spread_in_decades": 5.0, "rate_over_that_with_D_for_every_moving_H": 1.6}, "reverse at 125 °C": {"log10_per_second": {"HSE06": 3.4, "HISS": 2.0, "r²SCAN": 5.1, "RPBE": 6.0}, "spread_in_decades": 4.0, "rate_over_that_with_D_for_every_moving_H": 5.3}, "reverse at 400 °C": {"log10_per_second": {"HSE06": 7.5, "HISS": 6.7, "r²SCAN": 8.5, "RPBE": 9.0}, "spread_in_decades": 2.3, "rate_over_that_with_D_for_every_moving_H": 2.8}}, "electrons_in_HSE06": {"gap of In₀.₅Ga₀.₅As, eV": 0.52, "start": {"iao_charges": {"H263": -0.16, "Ga100": 0.06, "O109": -0.85}}, "top": {"iao_charges": {"H263": 0.22, "Ga100": -0.15, "O109": -0.84}, "localised orbitals over the valence edge of In₀.₅Ga₀.₅As": [{"eV": -0.25, "spin": "both", "filling": 1.0, "largest_shares": {"Ga100": 0.15, "As99": 0.15, "H263": 0.14, "O109": 0.05}}]}, "end": {"iao_charges": {"H263": 0.41, "Ga100": -0.13, "O109": -0.77}, "localised orbitals over the valence edge of In₀.₅Ga₀.₅As": [{"eV": 0.01, "spin": "both", "filling": 1.0, "largest_shares": {"Ga100": 0.24, "As102": 0.18, "Al204": 0.07, "As92": 0.04}}]}}, "ends_in_HSE06": {"start": [{"atom": "H263", "bonds_angstrom": {"Ga100": 1.589}}, {"atom": "Ga100", "bonds_angstrom": {"H263": 1.589, "As89": 2.43, "As102": 2.488, "As99": 2.5}, "bond_angles_degrees": [102.6, 102.8, 102.8, 108.6, 112.8, 125.2]}, {"atom": "O109", "bonds_angstrom": {"Al240": 1.759, "Al153": 1.887, "Ga98": 2.055}, "bond_angles_degrees": [100.9, 118.2, 127.0]}], "end": [{"atom": "H263", "bonds_angstrom": {"O109": 0.964}}, {"atom": "Ga100", "bonds_angstrom": {"As102": 2.534, "As89": 2.551, "As99": 2.778}, "bond_angles_degrees": [89.9, 101.7, 120.5]}, {"atom": "O109", "bonds_angstrom": {"H263": 0.964, "Al240": 1.813, "Al153": 2.014}, "bond_angles_degrees": [111.1, 117.6, 131.1]}]}, "near_atoms_in_HSE06_angstrom": {"start": {"H263": [-0.04, -2.07, -0.38], "O109": [-0.64, 1.42, 0.52], "Ga100": [-1.0, -2.18, -1.65], "Al153": [-1.93, 0.11, 0.91], "O244": [-0.83, -1.21, 1.87], "As99": [-2.41, -0.12, -1.46], "Al210": [0.82, -1.88, 1.95], "Al240": [-0.01, 2.65, 1.62], "O217": [2.24, -0.93, 1.69], "Ga98": [-1.23, 2.01, -1.36], "Al125": [2.28, 0.64, 2.39], "O246": [1.9, 2.26, 2.04], "O180": [-2.93, 1.32, 1.89], "O203": [1.13, -3.47, 1.2], "O129": [-0.49, 2.11, 3.3], "As89": [0.56, -2.09, -3.51], "Al172": [-2.14, -2.39, 2.16], "O185": [0.95, 4.03, 0.76], "As102": [-2.65, -4.0, -1.24], "Al142": [-2.18, 1.75, 3.41], "O215": [-1.25, 4.05, 1.86], "Al204": [-0.17, -4.64, 1.2], "O111": [-0.44, -5.85, -0.05]}, "top, those over 0.1 Å from the start": {"H263": [0.0, 0.0, 0.0], "O109": [-0.41, 0.97, 0.77], "Ga100": [-0.53, -1.47, -1.32], "Al153": [-1.97, -0.04, 0.96], "O244": [-0.91, -1.44, 1.92], "As99": [-2.45, 0.21, -1.45], "Al210": [0.77, -1.98, 1.96], "Al240": [0.02, 2.47, 1.65], "O217": [2.21, -1.04, 1.73], "Ga98": [-1.47, 2.38, -1.81], "Al125": [2.25, 0.53, 2.41], "O246": [1.92, 2.17, 2.12], "O203": [1.05, -3.55, 1.15], "As89": [0.63, -1.87, -3.45], "Al172": [-2.24, -2.58, 2.08], "O185": [0.95, 3.86, 0.78], "As102": [-2.22, -3.57, -1.13], "O215": [-1.28, 3.89, 1.8], "Al204": [-0.22, -4.76, 1.18], "O111": [-0.43, -5.99, -0.06]}, "end, those over 0.1 Å from the start": {"H263": [0.21, 1.0, 0.1], "O109": [-0.4, 1.29, 0.79], "Ga100": [-0.93, -2.69, -1.17], "Al153": [-1.96, 0.03, 0.96], "As99": [-2.16, -0.21, -1.42], "Al240": [0.06, 2.76, 1.75], "Ga98": [-1.48, 2.09, -1.84], "O246": [1.95, 2.32, 2.14], "O203": [1.23, -3.4, 1.22], "O129": [-0.48, 2.19, 3.37], "As89": [0.43, -2.21, -3.27], "As102": [-2.92, -4.25, -1.26], "Al204": [-0.18, -4.48, 0.93], "O111": [-0.46, -5.89, -0.15]}}, "other_routes_in_r²SCAN": ["Its end relaxed to the start's bonds, or most of the way.", "Its end relaxed to the start's bonds, or most of the way."], "run_times": ["r²SCAN relaxation in our DFT code (262 atoms): 150 s on 16 vCPUs (AMD EPYC).", "r²SCAN single point with a search for lower states in our DFT code (262 atoms): 126 s on 32 vCPUs (AMD EPYC).", "sketches of the reaction's routes from a model of springs: 4 s on 2 vCPUs (AMD EPYC).", "searches for saddles and their ends with a learned potential, and not DFT (262 atoms): 18 s on one shared H100.", "r²SCAN single point in our DFT code, 4 runs (262 atoms): 64 to 91 s each on 16 vCPUs (AMD EPYC).", "r²SCAN relaxation of a reaction's end in our DFT code, 6 runs (262 atoms): 169 to 663 s each on 16 vCPUs (AMD EPYC, Intel Xeon, Intel Xeon 6975P-C).", "search of the reaction's routes with the learned potential PET-MAD (262 atoms): 416 s on 16 vCPUs (Intel Xeon).", "r²SCAN elastic band in our DFT code (262 atoms): 58 s on one H100.", "r²SCAN single point with a search for lower states in our DFT code, 3 runs (262 atoms): 16 to 19 s each on one H100.", "HSE06 relaxation in our DFT code (262 atoms): 30 s on one H200.", "HSE06 single point with a search for lower states in our DFT code (262 atoms): 59 s on one H200.", "HSE06 relaxation of a reaction's end in our DFT code, 2 runs (262 atoms): 20 to 26 s each on one H100.", "HSE06 elastic band in our DFT code (262 atoms): 140 s on one H100.", "HSE06 single point with a search for lower states in our DFT code, 3 runs (262 atoms): 56 to 57 s each on one H100.", "HISS single point with a search for lower states in our DFT code, 4 runs (262 atoms): 70 to 85 s each on one H100.", "RPBE single point with a search for lower states in our DFT code, 3 runs (262 atoms): 13 s each on one H100.", "RPBE single point with a search for lower states in our DFT code (262 atoms): 272 s on 32 vCPUs (Intel Xeon).", "r²SCAN displacements of hydrogen in our DFT code, 3 runs (262 atoms): 485 to 514 s each on 16 vCPUs (AMD EPYC 9755)."]}